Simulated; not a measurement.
{"formula": "Ag2Ni2PtO6", "space_group": "C2/m", "property": "plasma frequency and Fermi velocity", "method": {"name": "r²SCAN+U (U = 2.4 eV on Ni)", "program": "The DFT code and BoltzTraP2 26.3.1", "known_error": "In our tests on 28 metals, its plasma frequencies missed the measured ones by 13% in the median and were mostly too high, most of all in the magnets Fe and FeSn, at 1.7 and 2.6 times the measured."}, "notes": ["BoltzTraP2 interpolated the bands from 1208 irreducible k-points. The sums over the Fermi surface are at 300 K, without spin–orbit coupling. The plasma frequency is Drude's, unscreened. All electrons are taken to have one mean free path λ, which isn't calculated. Correlations that make electrons heavier are left out.", "These figures depend on the U, and this method can leave a real Mott insulator metallic.", "These are the figures of the magnetic order that is given, and can change much with that order.", "The remaining notes are on the crystal's structure and ground state.", "r²SCAN+U can choose the wrong magnetic order, or give one to a crystal that really has none."], "caution": "The crystal's structure or ground state is in some doubt; see the notes after the results.", "structure": {"cell": {"a": 5.251, "b": 8.896, "c": 5.892, "beta": 108.18}, "sites": [["Ag", "4g", 0, 0.3187, 0], ["Ni", "4h", 0, 0.3349, 0.5], ["Pt", "2c", 0, 0, 0.5], ["O", "4i", 0.3924, 0, 0.6967], ["O", "8j", 0.112, 0.1664, 0.3219]], "relaxed_in": "r²SCAN+U (U = 2.4 eV on Ni)", "starting_structure": "a calculated one from the Alexandria database"}, "values": {"plasma_frequency_eV": 1.59, "rms_fermi_velocity_1e5_m_per_s": 1.87, "resistivity_times_mean_free_path_1e-16_ohm_m2": 39.3, "lowest_plasma_frequency_eV": 1.44, "highest_plasma_frequency_eV": 1.68, "resistivity_times_mean_free_path_along_best_axis_1e-16_ohm_m2": 34.5, "resistivity_times_mean_free_path_along_worst_axis_1e-16_ohm_m2": 46.3, "spin_polarisation_of_current_percent": 100}, "ground_state": {"method": "r²SCAN+U", "program": "dft", "energy_above_hull_meV_per_atom": 81, "magnetic_order": "ferromagnetic"}, "notes_on_the_results": {"notes": ["The plasma frequency is 1.68 eV at 8° from c, 1.65 along b and 1.44 at 8° from the normal to the bc plane, with a root mean square of 1.59.", "The resistivity times λ is 34.5 × 10⁻¹⁶ Ω m² at 4° from c, 39.0 along b and 46.3 at 4° from the normal to the bc plane, with a harmonic mean of 39.3.", "The mean plasma frequency is 1.59 eV for the majority spin and 0.00 eV for the minority spin, which add in squares. In these sums the two spins have 0.33 and 0.00 states per eV and atom. With one relaxation time, the current's spin polarisation is 100%, in favour of the majority spin.", "The remaining notes are on the crystal's structure and ground state.", "The crystal comes out as a metal with its U, which suits insulators: a U favours moments, and an order of charges or orbitals that would open a gap can be missed."]}, "run_times": {"this_property": ["r²SCAN+U single point with band energies, 6 runs (11 atoms, 672 k-points, spin-polarised): from 33 s (bands at 320 k-points) to 56 s (bands at 604 k-points) on 16 vCPUs, summing to 4.1 min.", "BoltzTraP2, band interpolation and Boltzmann transport, 3 runs (11 atoms, 6 bands): from 4 s (160 irreducible k-points) to 8 s (1,208 irreducible k-points) on 4 vCPUs (AMD EPYC), summing to 16 s.", "Together these used 67 vCPU-minutes."]}}